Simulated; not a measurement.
{"formula": "Ni3Si", "space_group": "Pm-3m", "property": "a calculation that gave no result", "of": "relaxed structure and ground state", "method": {"name": "LAK", "program": "VASP 6.6.1", "in_general": "The crystal is relaxed with density functional theory in VASP, a plane-wave PAW code, using LAK, a meta-GGA functional, with spin. DFT starts from a learned potential's guess (PET-MAD or PET-OMat) where that lies near the starting structure, and from the starting structure too where the guess goes far. A few collinear magnetic orders are tried wherever a moment survives, and the relaxation keeps the starting symmetry unless such an order lowers it. All this is at 0 K, for perfectly ordered crystals, without zero-point energy, spin–orbit coupling, a Hubbard U or long-range dispersion forces. VASP gives the energies, forces and stresses, and our own optimiser moves the atoms and the cell, with the stress corrected for the finite cutoff."}, "notes": ["Its times may leave out other runs that it had begun."], "structure": {"relaxed_in": null, "starting_structure": "a calculated one from the Materials Project", "before_relaxation": {"space_group": "Pm-3m", "cell": {"a": 3.464}, "sites": [["Ni", "3c", 0, 0.5, 0.5], ["Si", "1a", 0, 0, 0]]}}, "notes_on_the_results": {"notes": ["The electrons settled in another state when the bands were calculated."]}, "run_times": {"this_calculation": ["VASP, LAK single point, 3 runs (4 atoms, light settings): from 27 s (9×9×9 k-mesh) to 84 s (9×9×9 k-mesh, spin-polarised) on 4 vCPUs (Intel Xeon), summing to 2.5 min.", "The learned potential PET-OMat, finite-difference Hessian to precondition DFT's relaxation, 5 runs (4 atoms): 5 to 12 s each on 4 vCPUs (AMD EPYC), summing to 39 s.", "VASP, LAK relaxation, 3 runs (4 atoms, 500 k-points): from 99 s (3 steps) to 13 min (spin-polarised, 4 steps) on 4 vCPUs (Intel Xeon), summing to 18 min.", "VASP, LAK relaxation, 2 runs (4 atoms, 2,916 k-points): 2.1 min (3 steps) and 7.9 min (spin-polarised, 4 steps) on 16 vCPUs (Intel Xeon).", "VASP, LAK single point with band energies, 2 runs (4 atoms, 2,916 k-points, bands at 118 k-points, spin-polarised): 95 s to 2.1 min each on 16 vCPUs (AMD EPYC).", "Together these used 5.0 vCPU-hours."]}}